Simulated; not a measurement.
{"formula": "Cs3ReH8", "space_group": "I-42m", "property": "spin–orbit splittings at the band edges", "method": {"name": "r²SCAN with spin–orbit coupling", "program": "dft", "known_error": "In our tests on 11 semiconductors with no atom heavier than tellurium, r²SCAN's split-off energies were typically 5% under the measured ones (in Carrier and Wei, arXiv:cond-mat/0403409), while its gaps are usually too narrow, and its spin splittings have had only one test against measurement (Sakano et al., arXiv:1205.3005)."}, "notes": ["The bands, and so the gap, were made self-consistent with spin–orbit coupling, with no atom moved.", "Coordinates of k are in the reciprocal axes of the conventional cell.", "The remaining notes are on the crystal's structure and ground state.", "The gap in r²SCAN is typically 20 to 30% too narrow, by our tests."], "structure": {"cell": {"a": 6.891, "c": 8.612}, "sites": [["Cs", "2a", 0, 0, 0], ["Cs", "4d", 0, 0.5, 0.25], ["Re", "2b", 0, 0, 0.5], ["H", "8i", 0.1, 0.1, 0.338], ["H", "8i", 0.173, 0.173, 0.5512]], "relaxed_in": "r²SCAN", "starting_structure": "a guess, made by putting other elements into another crystal's structure, and relaxing or resizing it with learned potentials"}, "values": {"r²SCAN_gap_without_the_coupling_eV": 2.18, "r²SCAN_gap_with_the_coupling_eV": 2.19, "valence_top_at": "Γ", "conduction_bottom_at": "near k = (0, 0, 0.67)", "valence_spin_splitting_meV": 0, "valence_spin_splitting_coefficient_α_eV_Å": "under 0.05", "conduction_spin_splitting_meV": 0}, "ground_state": {"method": "r²SCAN", "program": "dft", "energy_above_hull_meV_per_atom": 0, "magnetic_order": "none"}, "notes_on_the_results": {"notes": ["Without the coupling, neither edge is a threefold level that lies clear of the other bands, so no split-off energy is given.", "Spins at the valence edge: the band's two branches lie within 1 meV of each other. Near Γ they have no splitting that is linear in k, or one with a coefficient under 0.05 eV Å. The fit gives about 0.026, which is too small to be resolved here.", "Spins at the conduction edge: the band's two branches lie within 1 meV of each other. The edge is a valley away from the k-points at which time reversal makes them meet, so it has no linear coefficient. Of such points the band comes nearest to the edge at the zone-boundary point k = (0, 0, 1), 6.7 meV higher, near which its branches part by 2αk, with α of 0.26 eV Å across [0 0 1] and next to nothing along it."]}, "run_times": {"this_property": ["r²SCAN+SOC single point with band energies (12 atoms, 75 k-points, with a search for the band edges over many further k-points): 16 s on 16 vCPUs (Intel Xeon)."]}}